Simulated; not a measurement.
{"title": "The residual resistivity of CoSi (B20) with a long-range order of 0.50", "composition, at.%": {"Co": 50.0, "Si": 50.0}, "the perfect crystal": "CoSi (B20), P2_13 (198)", "series": ["The residual resistivity of CoSi (B20) as it loses its order", "The residual resistivity of silicides with a long-range order of about 0.5"], "method": "The Kubo–Greenwood formula, summed by our own script on the levels and velocities of plane-wave PAW DFT in VASP 6.6.1, in PBEsol, r²SCAN and LDA, all on structures that PBEsol relaxed at 400 eV on 2×2×2 k-points. Each method has one self-consistent run on each cell, on 8 other inequivalent k-points, at 400 eV, with a Gaussian smearing of 0.1 eV and the PBE PAW datasets Si and Co. The moments are collinear and began parallel, but were free to turn over, and no other magnetic order was tried. Each spin's resistivity is fitted alone, and the two are combined in parallel, as if no spin flipped. PBEsol comes first, since r²SCAN tends to overestimate metals' moments. Since weak moments are easily lost, each run's charge first settled without spin, and moments of 0.8 μB on each Co then had 20 steps of plain mixing, before Pulay's. The atoms' relaxation lacked that care, and may have had smaller moments or none. The perfect crystal was run without spin. A periodic cell conducts perfectly by itself, so each one's conductivity, as a mean over directions, was summed with an added scattering rate η of 0.1 to 0.5 eV (a Lorentzian's half width), and fitted to 1/(ρ + aη) + cη. The result is the cells' mean ρ, and the extrapolation is our own. The atoms are at rest, so it leaves out phonons, as well as grain boundaries, surfaces, spin–orbit coupling and localisation beyond the cell.", "structures found by": "Three supercells of different shapes each had 96 Co and 96 Si sites. In each, 24 random atoms of each element swapped places. The long-range order is 1 less the shares of each element's sites that hold the other, so that 0 is random. Each cell was shaken and relaxed on the learned potential PET-MAD, and PBEsol then relaxed its atoms and its cell. The disorder is frozen in, and wasn't annealed. We didn't calculate whether the crystal would hold so much, or would hold it in this form, so a real film may instead have other defects, clusters or a second phase.", "our tests": "We compared about 680 of our results with about 3 defects for each 100 sites, in PBEsol, with the dilute limit by another method and program, which they needn't match exactly. In hosts with ample carriers, about 530 defects with no spin gave a median of 0.99 times that limit, with four fifths between 0.78 and 1.22 times, and all between 0.3 and 2.5. Another 70 weak scatterers, whose limit is under 5 µΩ·cm, gave 0.8 to 2.3 times, and 34 that were run with spin 0.2 to 1.9. In semimetals and other hosts with few carriers, 46 gave 0.1 to 3.3 times. That leaves out the cases that we call unresolved and ten whose guests lay in another place, and no larger amount was compared. The functionals share these errors, so their spread is no bound on them.", "lab check": "This method narrowly passed its lab check on crystals. r²SCAN (or PBEsol, for three with moments) was off by a factor of 1.32 on average, where our limit for passing is 1.35, against the measured residual resistivities of 21 crystals with 2 to 26% of vacancies or solutes. It gave 0.6 to 1.3 times the measured value, but 3.5 times for one nitride whose perfect crystal is unstable. It put in the right order all ten pairs that differ only in amount, and whose measured values differ by over 20%. None had interstitials or exchanged atoms, and none was of NiAl, TiN, Ru, Mo, Rh or Ir.", "doubts": ["Its moments began parallel, and its electrons' spins never flip. Unaligned moments or spin–orbit coupling could raise the value. r²SCAN tends to overestimate metals' moments.", "Some of these results are doubtful; see the notes after them."], "results": {"PBEsol": {"the residual resistivity, in µΩ·cm": 262, "the same from each cell alone, µΩ·cm": [265, 255, 266], "the same from η of 0.2 to 0.6 eV, µΩ·cm": 256, "the same for each spin alone, along the starting moments and against them, as a mean over the cells with spin, µΩ·cm": [510, 530], "states at the Fermi level, per eV and atom": 0.56, "the perfect crystal's states there": 0.16, "energy over the perfect crystal, eV per atom": 0.314, "mean and largest size of an atom's moment, μB": [0.03, 1.12], "each cell's net moment and the sum of its atoms' moments' sizes, μB": [[7.3, 8.0]]}, "r²SCAN": {"the residual resistivity, in µΩ·cm": 329, "the same from each cell alone, µΩ·cm": [333, 332, 323], "the same from η of 0.2 to 0.6 eV, µΩ·cm": 315, "the same for each spin alone, along the starting moments and against them, as a mean over the cells with spin, µΩ·cm": [530, 890], "states at the Fermi level, per eV and atom": 0.4, "the perfect crystal's states there": 0.15, "energy over the perfect crystal, eV per atom": 0.31, "mean and largest size of an atom's moment, μB": [0.17, 1.65], "each cell's net moment and the sum of its atoms' moments' sizes, μB": [[27.4, 32.2], [30.0, 33.9], [30.7, 34.3]]}, "LDA": {"the residual resistivity, in µΩ·cm": 251, "the same from each cell alone, µΩ·cm": [251, 246, 256], "the same from η of 0.2 to 0.6 eV, µΩ·cm": 247, "the same for each spin alone, along the starting moments and against them, as a mean over the cells with spin, µΩ·cm": [500, 510], "states at the Fermi level, per eV and atom": 0.57, "the perfect crystal's states there": 0.17, "energy over the perfect crystal, eV per atom": 0.318, "mean and largest size of an atom's moment, μB": [0.01, 0.93], "each cell's net moment and the sum of its atoms' moments' sizes, μB": [[4.0], [2.6, 2.7]]}}, "the methods' range, as % of their mean": 28, "each element's rough share of the states at the Fermi level within the atoms' spheres, in PBEsol, %": {"Co": 94, "Si": 6}, "the relaxed cells, in PBEsol": {"density, g/cm³": 6.42, "the perfect crystal's density, g/cm³": 6.85, "swelling over the perfect crystal with as many sites, % by volume (unsure by 0.5 points or more)": 6.7, "the largest principal strain of any cell against the perfect crystal, at equal volumes, % (unsure by up to 2 points)": 6.1, "rms move of the atoms from their sites, Å": 0.71, "shortest and typical distance from an atom of the first element to the nearest of the second, Å": {"Co–Co": [2.29, 2.51], "Co–Si": [2.12, 2.23], "Si–Si": [2.32, 2.49]}}, "the first cell": {"vectors, Å": [[-0.189, -8.741, -8.994], [0.012, -8.905, 9.158], [-13.452, -0.132, -0.15]], "atoms, Å": [["Si", -7.27, -8.64, 0.87], ["Si", -5.59, -10.6, 1.79], ["Si", -8.22, -12.14, 2.53], ["Si", -4.79, -5.48, -3.28], ["Si", -4.87, -5.53, -0.79], ["Si", -6.23, -8.02, -2.71], ["Si", -8.62, -7.49, -1.53], ["Si", -7.39, -5.78, -3.9], ["Si", -7.29, -4.91, 3.76], ["Si", -4.94, -4.79, 3.49], ["Si", -4.87, -8.19, 2.35], ["Si", -8.09, -7.1, 2.9], ["Si", -7.08, -5.39, 0.41], ["Si", -5.24, -14.32, -0.36], ["Si", -6.04, -8.22, 5.65], ["Si", -9.2, -15.78, -1.63], ["Si", -7.35, -6.09, 5.85], ["Si", -7.78, -9.33, 7.33], ["Si", -6.46, -2.67, -0.94], ["Si", -4.49, -1.19, -0.21], ["Si", -5.86, -12.0, 5.73], ["Si", -8.81, -3.4, -2.13], ["Si", -7.39, -10.31, 4.92], ["Si", -4.96, -9.85, -4.93], ["Si", -6.54, -3.55, 1.8], ["Si", -8.71, -11.4, -5.51], ["Si", -8.47, -10.03, -7.82], ["Si", -5.81, -11.57, -0.67], ["Si", -5.01, -9.09, -0.74], ["Si", -5.91, -12.59, -2.97], ["Si", -8.39, -11.79, -1.21], ["Si", -7.68, -10.21, -3.54], ["Si", -6.3, -7.44, -5.37], ["Si", -5.31, -13.58, 3.12], ["Si", -6.46, -8.57, -7.68], ["Si", -8.85, -7.82, -6.16], ["Si", -7.56, -14.98, 0.64], ["Si", -0.81, -9.5, 3.94], ["Si", -3.33, -11.6, 2.41], ["Si", -2.91, -7.38, -2.29], ["Si", -2.56, -4.47, 2.97], ["Si", -0.57, -5.27, 4.29], ["Si", -1.87, -8.07, 1.57], ["Si", -2.65, -5.54, 0.72], ["Si", -3.11, -14.31, -1.54], ["Si", -1.82, -8.34, 6.11], ["Si", -3.97, -8.08, 7.27], ["Si", -3.27, -5.86, 5.03], ["Si", -3.14, -10.37, 5.38], ["Si", -2.26, -3.0, -1.02], ["Si", -2.01, -3.9, -3.33], ["Si", -4.19, -3.47, 0.8], ["Si", -2.08, -7.93, -4.69], ["Si", -0.64, -9.9, -4.29], ["Si", -2.9, -10.19, -6.21], ["Si", -2.03, -0.83, 0.34], ["Si", -1.96, -11.2, 0.0], ["Si", -0.65, -9.3, -0.57], ["Si", -3.31, -11.55, -2.05], ["Si", -3.89, -16.56, 0.77], ["Si", -1.3, -13.79, 3.61], ["Si", -3.87, -7.06, -5.98], ["Si", -2.2, -14.56, 0.72], ["Si", -10.26, -11.57, 3.91], ["Si", -9.32, -9.35, 3.6], ["Si", -10.63, -12.83, 1.68], ["Si", -13.1, -12.04, 2.74], ["Si", -12.19, -10.6, 0.81], ["Si", -9.56, -5.37, -0.59], ["Si", -12.59, -7.55, -1.74], ["Si", -11.73, -5.91, -3.73], ["Si", -10.37, -6.3, 1.81], ["Si", -10.73, -8.61, 1.67], ["Si", -12.82, -7.56, 3.08], ["Si", -12.55, -6.15, 0.47], ["Si", -13.34, -15.2, -0.55], ["Si", -9.76, -5.32, 4.17], ["Si", -10.73, -8.5, 8.4], ["Si", -10.47, -14.17, -0.39], ["Si", -10.63, -8.57, 5.93], ["Si", -0.08, -8.82, 7.58], ["Si", -11.93, -6.37, 5.43], ["Si", -11.01, -3.25, -1.09], ["Si", -13.18, -3.69, -2.12], ["Si", -12.31, -10.9, 5.01], ["Si", -13.13, -3.73, 1.1], ["Si", -11.61, -9.99, -5.97], ["Si", -12.87, -12.04, -5.6], ["Si", -11.73, -1.61, 0.56], ["Si", -9.64, -9.67, -0.36], ["Si", -10.63, -12.81, -2.59], ["Si", -12.78, -12.12, -1.31], ["Si", -11.86, -10.66, -3.29], ["Si", -9.65, -5.38, -5.15], ["Si", -13.29, -8.18, -6.31], ["Si", -11.71, -15.56, 1.51], ["Co", -8.7, -13.05, 0.59], ["Co", -6.36, -11.75, 3.48], ["Co", -6.95, -9.07, 3.05], ["Co", -6.26, -12.93, 1.09], ["Co", -7.6, -10.8, 0.77], ["Co", -8.18, -7.91, -3.84], ["Co", -6.75, -4.75, -2.01], ["Co", -6.38, -7.25, -0.61], ["Co", -8.57, -6.9, 0.71], ["Co", -5.06, -5.53, 1.42], ["Co", -5.99, -6.73, 3.92], ["Co", -8.41, -8.06, 5.29], ["Co", -7.1, -13.59, -1.36], ["Co", -5.24, -14.96, -2.57], ["Co", -6.01, -16.56, -0.49], ["Co", -8.29, -12.61, 4.88], ["Co", -5.58, -9.97, 7.01], ["Co", -8.16, -3.46, 0.09], ["Co", -7.36, -9.44, -5.78], ["Co", -5.41, -10.51, -7.07], ["Co", -6.46, -11.62, -4.93], ["Co", -8.53, -12.69, -3.5], ["Co", -7.43, -9.51, -1.41], ["Co", -5.23, -10.36, -2.65], ["Co", -8.53, -16.98, 0.21], ["Co", -7.45, -14.29, 3.04], ["Co", -5.49, -15.36, 1.73], ["Co", -3.73, -12.64, 0.16], ["Co", -2.94, -9.29, 3.18], ["Co", -0.91, -10.21, 1.73], ["Co", -1.73, -11.51, 3.92], ["Co", -1.38, -12.66, 1.64], ["Co", -3.68, -9.92, 0.94], ["Co", -4.45, -7.85, -3.98], ["Co", -2.83, -5.26, -1.64], ["Co", -0.55, -5.76, -2.45], ["Co", -1.36, -7.09, -0.5], ["Co", -0.77, -4.71, -0.28], ["Co", -0.89, -8.35, -2.7], ["Co", -2.77, -5.88, -4.14], ["Co", -3.8, -7.45, 0.25], ["Co", -0.81, -5.99, 2.1], ["Co", -1.5, -7.34, 4.19], ["Co", -3.3, -6.61, 2.78], ["Co", -3.81, -8.04, 5.03], ["Co", -0.5, -6.41, 6.49], ["Co", -2.11, -16.35, -0.64], ["Co", -1.21, -13.2, -0.83], ["Co", -4.0, -12.5, 4.65], ["Co", -1.0, -10.63, 6.25], ["Co", -0.27, -2.0, -0.39], ["Co", -4.42, -3.34, -1.6], ["Co", -5.12, -10.03, 4.5], ["Co", -0.34, -10.22, -6.73], ["Co", -1.61, -11.72, -4.93], ["Co", -1.98, -3.11, 1.31], ["Co", -4.02, -12.16, -4.23], ["Co", -2.81, -9.38, -1.32], ["Co", -0.98, -10.91, -2.22], ["Co", -2.02, -13.14, -3.06], ["Co", -2.87, -9.87, -3.82], ["Co", -3.27, -13.94, 2.52], ["Co", -0.38, -15.0, 1.96], ["Co", -0.19, -6.53, -4.6], ["Co", -2.06, -8.05, -7.05], ["Co", -12.55, -13.37, 0.6], ["Co", -12.09, -9.86, 2.98], ["Co", -9.9, -10.7, 1.83], ["Co", -12.31, -8.72, -4.2], ["Co", -11.7, -5.39, -1.51], ["Co", -9.37, -5.69, -2.84], ["Co", -10.76, -7.56, -0.27], ["Co", -10.52, -7.92, -2.84], ["Co", -12.95, -8.36, 0.88], ["Co", -11.91, -5.35, 3.17], ["Co", -10.59, -7.44, 3.86], ["Co", -8.74, -4.73, 2.12], ["Co", -12.85, -8.63, 5.23], ["Co", -13.28, -12.94, 4.88], ["Co", -11.75, -10.24, 7.1], ["Co", -9.37, -10.44, 5.82], ["Co", -9.59, -1.59, -0.7], ["Co", -10.91, -3.71, -3.39], ["Co", -9.98, -2.49, 1.78], ["Co", -10.78, -11.92, -4.78], ["Co", -9.85, -9.48, -4.75], ["Co", -10.99, -4.38, 0.85], ["Co", -12.84, -12.9, -3.46], ["Co", -11.9, -9.7, -1.3], ["Co", -9.71, -10.57, -2.5], ["Co", -10.72, -11.85, -0.44], ["Co", -13.08, -17.27, 0.52], ["Co", -11.79, -13.9, 3.18], ["Co", -9.62, -15.04, 1.79], ["Co", -10.93, -7.29, -5.41], ["Co", -10.57, -8.65, -7.55]]}, "notes_on_the_results": {"doubts": ["Above about 300 µΩ·cm, localisation and the functionals' too small gaps matter, so the true value may be far higher.", "In the relaxation up to 43% of a cell's atoms on sites moved by over 0.6 Å, so the lattice has partly rebuilt itself, and the name says only how it began.", "A cell changed its shape by 6%, which a film's surroundings might not allow.", "A relaxation stopped early, with forces of up to 0.11 eV/Å and pressures of up to 0.2 GPa."]}, "run_times": ["relaxations with the learned potential PET-MAD, and not DFT, 4 runs (192 atoms): 34 to 398 s each on 4 vCPUs (AMD EPYC).", "PBEsol test for moments, in VASP, 4 runs (192 atoms): 1,492 to 2,323 s each on 32 vCPUs (AMD EPYC).", "PBEsol relaxation, in VASP, 9 runs (192 atoms): 1,229 to 10,641 s each on 32 vCPUs (AMD EPYC, Intel Xeon).", "r²SCAN single point with optical matrix elements, in VASP, 6 runs (192 atoms): 1,811 to 11,797 s each on 32 vCPUs (AMD EPYC, Intel Xeon).", "PBEsol single point with optical matrix elements, in VASP, 6 runs (192 atoms): 1,399 to 5,950 s each on 32 vCPUs (AMD EPYC, Intel Xeon).", "LDA single point with optical matrix elements, in VASP, 6 runs (192 atoms): 865 to 5,299 s each on 32 vCPUs (AMD EPYC, Intel Xeon)."]}